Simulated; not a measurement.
{"formula": "Ag4Au3Ga2", "space_group": "C2/m", "property": "optical response and colour of a metal", "method": {"name": "r²SCAN", "program": "dft", "known_error": "In our tests on 21 metals, its reflectance near 633 nm missed the measured one by 4 percentage points in the median, but by 19 to 28 in copper, TiN and AuAl₂, and in an earlier test by 38 in VN."}, "notes": ["The spectrum is that of independent particles, without local fields or spin–orbit coupling. The free electrons' damping isn't calculated, but taken as 0.1 eV. The transitions between bands are smeared by 0.1 eV, and their lifetimes, which would smooth peaks and dips, are left out.", "A reflectance is a flat surface's at normal incidence, and the colour is that of its mirror reflection in daylight. They and ε are means over polarisations. The film is free-standing and has that mean ε, and the sunlight is AM1.5G. The sphere is far smaller than the wavelength, and a value for a range is a mean over photon energy.", "r²SCAN puts the filled d bands of Ag and Au too high, so any transitions from them begin too low, in a true metal by some tenths of an eV.", "The lowest plasmon is taken as the first energy at which ε₁ rises through zero with an ε₂ under 2, or under 5 if that zero is sharp."], "values": {"unscreened_plasma_energy_of_free_electrons_eV": 6.76, "least_unscreened_plasma_energy_over_polarisations_eV": 6.29, "polarisation_of_plasmon_and_onset": "in the direction in which the crystal conducts best", "lowest_plasmon_eV": null, "interband_onset_eV": null, "reflectance_percent": {"450 nm": 70, "550 nm": 77, "633 nm": 79, "650 nm": 79}, "permittivity_at_633_nm": {"ε1": -19, "ε2": 13}, "interband_ε2": {"0.5 eV": 74, "0.75 eV": 64, "1 eV": 56, "1.25 eV": 32, "1.5 eV": 21, "2 eV": 12, "3 eV": 5.6, "5 eV": 4.5}, "plasmonic_quality_−ε1/ε2_at_633_nm": 1.4, "colour_CIELAB": {"L*": 90, "a*": -1, "b*": 6, "C*": 6}, "sunlight_absorbed_by_an_opaque_piece_percent": 21, "daylight_through_a_10_nm_film_percent": 29, "width_of_hyperbolic_range_eV": 0.0, "absorption_of_a_small_sphere_in_water_um2_per_um3": {"400 to 700 nm": 20, "700 to 1350 nm": 2.2}, "mean_interband_ε2_from_800_to_2500_nm": 48}, "structure": {"cell": {"a": 9.48, "b": 4.198, "c": 8.554, "beta": 115.85}, "sites": [["Ag", "4i", 0.0153, 0, 0.6711], ["Ag", "4i", 0.3402, 0, 0.0982], ["Au", "2a", 0, 0, 0], ["Au", "4i", 0.3256, 0, 0.4369], ["Ga", "4i", 0.3345, 0, 0.7665]], "relaxed_in": "r²SCAN", "starting_structure": "a calculated one from the Alexandria database"}, "ground_state": {"method": "r²SCAN", "program": "dft", "energy_above_hull_meV_per_atom": 56, "magnetic_order": "none"}, "notes_on_the_results": {"notes": ["The free electrons' plasma energy is 6.76 eV (7.1 at 43° from c, 6.9 along b and 6.3 at 17° from a). The plasmon is given for light polarised in the direction in which the crystal conducts best. That polarisation's ε₁ first rises through zero at 8.30 eV, but with an ε₂ of 2.6 that is too damped to count as a plasmon. With such a loss a zero counts only if its width is under a fifth of its energy, and this one's width is more than that energy. That polarisation has no plasmon up to 22 eV.", "For light polarised in the direction in which the crystal conducts best, the ε₂ of the transitions between bands is already over 1 at 0.3 eV, the lowest energy that is looked at, so no onset is given.", "At 633 nm, depending on the polarisation, the reflectance runs from 76 to 80%, a contrast of 4 points.", "The absorption of a small sphere of it in water has no strong, clear peak between 0.5 and 5 eV, but rises to 95 μm² per μm³ by 5 eV. The sphere's plasmon needs ε₁ near −3.5 and a small ε₂."]}, "run_times": {"this_property": ["r²SCAN single point with independent-particle optics (9 atoms, 450 k-points, 127 bands, k·p interpolation between the k-points): 45 s on 16 vCPUs (AMD EPYC)."]}}